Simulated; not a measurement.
{"formula": "C10H8MnN6O4S2", "space_group": "P-1", "property": "Bader charges", "method": {"name": "r²SCAN+rVV10, with Bader's analysis of the density", "program": "our DFT code", "known_error": "In our tests on over 100 crystals, our DFT code's and VASP's mean charges of an element differed by 0.01 e in the median, and by about 0.3 e at most, in perchlorates, where our DFT code's match a calculation with all the electrons."}, "notes": ["Sites are numbered by element in the order of the structure's list, and are given only where an element's atoms differ by 0.05 e or more.", "A Bader charge is not an oxidation state: in a salt it's usually smaller, and in an alloy it also counts how the atoms share the space.", "Our own script averages the atoms' charges, and gives any maximum of the density on a bond between two like atoms of a non-metal or metalloid to those atoms.", "The remaining notes are on the crystal's structure and ground state.", "Without a U, the gap in r²SCAN+rVV10 of a compound with moments on an open d shell can be several times too narrow.", "r²SCAN+rVV10 can choose the wrong magnetic order, or give one to a crystal that really has none."], "structure": {"cell": {"a": 6.846, "b": 7.014, "c": 8.114, "alpha": 83.77, "beta": 67.2, "gamma": 75.21}, "sites": [["Mn", "1a", 0, 0, 0], ["C", "2i", 0.1562, 0.304, 0.6821], ["C", "2i", 0.1834, 0.9079, 0.5298], ["C", "2i", 0.1976, 0.0042, 0.3715], ["C", "2i", 0.3528, 0.5405, 0.9197], ["C", "2i", 0.4293, 0.3509, 0.9654], ["O", "2i", 0.0283, 0.177, 0.1865], ["O", "2i", 0.351, 0.8714, 0.9125], ["N", "2i", 0.0144, 0.0947, 0.3412], ["N", "2i", 0.0674, 0.2241, 0.8166], ["N", "2i", 0.4238, 0.6899, 0.9544], ["H", "2i", 0.2355, 0.5807, 0.8557], ["H", "2i", 0.3249, 0.8336, 0.5605], ["H", "2i", 0.3507, 0.0159, 0.266], ["H", "2i", 0.3739, 0.2279, 0.9445], ["S", "2i", 0.2802, 0.4119, 0.5006]], "relaxed_in": "r²SCAN+rVV10", "starting_structure": "a measured one from the Crystallography Open Database"}, "values": {"mean_charges_e": {"Mn": 1.64, "C": 0.48, "O": -0.66, "N": -0.97, "H": 0.19, "S": 0.25}, "charges_of_unlike_sites_e": {"N1": -0.7, "N2": -1.49, "N3": -0.7}, "mean_basin_volumes_Å3": {"Mn": 9.3, "C": 10.3, "O": 14.5, "N": 12.5, "H": 5.1, "S": 30.3}}, "ground_state": {"method": "r²SCAN+rVV10", "program": "our DFT code", "energy_above_hull_meV_per_atom": 455, "magnetic_order": "antiferromagnetic"}, "notes_on_the_results": {"notes": ["The remaining notes are on the crystal's structure and ground state.", "Its volume ends 5% smaller than in the measured structure from which it began. The calculation leaves out thermal and zero-point expansion."]}, "run_times": {"this_property": ["Our DFT code, r²SCAN+rVV10 single point with Bader charges (62 atoms, 60 k-points, spin-polarised): 2.5 min on 16 vCPUs (AMD EPYC)."]}}